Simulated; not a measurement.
{"material": "amorphous Si₉₅B₅ oxynitride with 20% N", "nominal_atomic_percent": {"B": 1.79, "N": 12.85, "O": 51.38, "Si": 33.98}, "how_its_cells_were_made": "The learned potential PET-MAD-S 1.6 cooled 6 melts of about 99 atoms (starting temperature 4200 to 4500 K) at 120 K/ps, with its pressure corrected to DFT's, to 45% of their starting temperature, and then to 300 K in a few ps. VASP, in r²SCAN+rVV10 without spin, then relaxed each glass's atoms and volume at 0 K. Springs kept the hot anions from pairing. So fast a quench leaves more disorder than a real glass has, and the composition may really crystallise or unmix.", "caution": "Some of these results are doubtful; see the notes after them.", "cell": "Number 1 of 6. One cell's values scatter about the glass's.", "atoms_in_the_cell": {"B": 2, "N": 12, "O": 49, "Si": 32}, "structure": {"method": "A learned potential's quench, last relaxed in r²SCAN+rVV10 by our DFT code.", "cubic_cell_side_angstrom": 11.081, "positions_angstrom": {"B": [[10.82, 6.47, 10.6], [5.68, 6.65, 6.84]], "N": [[6.24, 6.79, 5.7], [9.5, 6.29, 10.0], [0.83, 2.31, 3.7], [2.87, 1.17, 4.57], [2.71, 1.72, 1.8], [5.43, 8.21, 1.53], [2.12, 4.54, 1.06], [3.08, 3.89, 3.63], [7.82, 1.69, 6.66], [10.6, 7.97, 7.95], [4.43, 6.33, 10.76], [9.62, 3.34, 8.28]], "O": [[1.67, 5.99, 7.64], [3.29, 10.06, 6.13], [3.65, 6.25, 2.42], [4.52, 10.67, 1.3], [10.16, 1.49, 6.19], [6.92, 5.6, 9.55], [5.84, 8.56, 9.98], [5.78, 1.69, 8.34], [4.77, 4.17, 9.14], [10.18, 10.55, 0.62], [5.06, 6.49, 7.99], [10.95, 6.22, 0.85], [9.7, 1.31, 2.57], [3.31, 2.34, 8.01], [8.83, 6.4, 4.79], [9.12, 3.94, 5.71], [7.89, 8.26, 0.51], [8.55, 3.88, 10.82], [2.19, 8.5, 8.06], [0.81, 10.87, 2.74], [1.16, 5.88, 3.13], [0.26, 2.03, 0.95], [8.89, 6.02, 7.33], [4.48, 3.98, 1.24], [2.11, 0.06, 8.25], [0.01, 5.66, 5.76], [5.35, 0.63, 5.79], [9.22, 1.45, 10.33], [4.47, 10.08, 3.8], [10.54, 4.09, 2.18], [10.41, 10.45, 9.07], [1.81, 3.73, 6.0], [9.44, 9.75, 2.94], [5.38, 3.22, 6.57], [7.34, 5.89, 0.94], [0.86, 6.89, 9.92], [1.89, 2.05, 10.07], [7.97, 10.35, 10.13], [7.2, 7.17, 3.09], [2.64, 6.09, 5.16], [8.05, 8.13, 8.8], [7.77, 8.84, 4.85], [8.26, 0.24, 4.58], [6.82, 10.16, 2.7], [3.42, 8.93, 10.81], [3.96, 0.44, 9.97], [0.6, 9.98, 6.64], [1.9, 10.91, 0.29], [9.11, 10.18, 6.83]], "Si": [[9.22, 2.74, 6.8], [8.05, 9.97, 3.75], [7.44, 8.83, 10.13], [10.78, 2.52, 2.44], [1.67, 1.44, 0.46], [0.65, 5.17, 1.77], [4.78, 2.97, 8.08], [1.83, 1.0, 3.19], [4.03, 11.06, 5.07], [9.15, 2.89, 9.72], [4.73, 8.03, 11.06], [3.13, 3.36, 1.98], [9.47, 10.93, 10.3], [1.54, 5.36, 6.15], [7.46, 7.25, 4.68], [3.47, 10.51, 0.07], [2.84, 1.21, 9.05], [6.16, 1.72, 6.71], [9.5, 5.49, 5.92], [10.42, 9.66, 7.62], [8.86, 0.5, 6.04], [2.11, 9.91, 7.22], [8.12, 5.45, 10.66], [1.09, 7.34, 8.36], [2.7, 5.59, 3.61], [5.31, 5.66, 9.4], [10.31, 10.89, 2.2], [2.16, 2.86, 4.67], [3.68, 5.41, 0.97], [5.28, 9.75, 2.4], [9.24, 7.08, 8.48], [6.98, 7.37, 1.55]]}}, "density": {"method": "The volume that VASP's r²SCAN+rVV10 gave after the learned potential's quench.", "known_error": "It was 4% from the measured density (root mean square) in 45 oxide glasses and dense films.", "g_per_cm3": 2.29}, "thermal_conductivity": {"method": "Calculated by the harmonic theory of Allen and Feldman, in r²SCAN+rVV10 without spin, by our plane-wave PAW DFT code. That relaxed the cell's atoms again at its volume, to 0.003 eV/Å, and found its force constants by perturbation theory, at 500 eV and Γ. They were interpolated to 4×4×4 wavevectors, with the long-ranged forces of the Born charges. A mode's diffusivity sums its couplings to the others by the heat flux, and we gave that sum's delta function a Gaussian's standard deviation of 1.7 meV, which is four spacings of the lower half of the modes. The modes have Bose–Einstein statistics, and the structure is frozen at every temperature. Anharmonicity, the long free paths of sound waves, any electrons' heat and a film's interfaces are left out.", "known_error": "It usually reads low, and it failed its check on films. For about 55 bulk oxide glasses at room temperature, it gave a median 0.8 of the measured value, and 0.65 to 1.1 for eight in ten. About a quarter of those were measured as diffusivities, which we multiplied by our own heat capacities. For 19 oxide and nitride films the median was 0.8 too, but that range was 0.5 to 1.6, and it predicted the changes between one laboratory's films no better than assuming none. In–Zn and In–Ga–Zn oxides read 0.45 to 0.75, and no oxide of Hf or Zr could be checked. Other temperatures are nearly unchecked, and the cold values can be much lower still, as Si₃N₄'s was at 100 K.", "at_300_k_w_per_m_k": 0.794, "along_x_y_and_z_at_300_k_w_per_m_k": [0.657, 0.866, 0.861], "by_temperature_w_per_m_k": {"100 K": 0.367, "150 K": 0.524, "200 K": 0.64, "250 K": 0.727, "300 K": 0.794, "400 K": 0.889, "500 K": 0.948, "600 K": 0.988}}, "dielectric_response": {"method": "Perturbation theory in r²SCAN+rVV10 by our DFT code, on a shifted 2×2×2 mesh, with the ions' part from the harmonic modes at Γ. One soft mode can dominate that part in a cell.", "known_error": "These weren't themselves checked against measurements. In 356 oxide cells both constants were a median 2% above those of a method in VASP, whose static constant erred by about 25% against measured oxides. That one was 1.6 to 1.8 times too high for five of nine films with much La or Zr, and only 0.4 to 0.6 of the four highest measured constants, those of Nb₂O₅, SrTa₂O₆, LaLuO₃ and a bismuth borate.", "electronic_dielectric_constant": 2.38, "static_dielectric_constant": 4.12, "mean_born_charges_e": {"B": 1.9, "N": -1.89, "O": -1.62, "Si": 3.08}}, "notes_on_the_results": {"caution": ["In this cell, as last relaxed in r²SCAN+rVV10 by our DFT code, boron has only two neighbours within 2 Å at 1 of 2 sites. The learned potential's fast quench often leaves such atoms, which a real glass needn't have. In r²SCAN+rVV10, cells with them typically have a harmonic mode at 1,800 to 2,100 cm⁻¹, which cells without them lack."]}, "run_times": ["r²SCAN+rVV10 relaxation, perturbation theory with a field and Allen–Feldman sums in our DFT code (95 atoms): 344 s on 16 vCPUs (AMD EPYC)."]}